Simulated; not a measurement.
{"formula": "Fr2CoS2", "space_group": "Ibam", "property": "electric field gradients and quadrupole couplings", "method": {"name": "r²SCAN+rVV10", "program": "dft", "known_error": "In our tests on 74 crystals, none a known magnet or with a U, 83 quadrupole couplings lay typically 10% from the measured ones, but small ones can be far off, and in four salts with nearly degenerate d orbitals Fe's Mössbauer splittings were mostly 1.6 to 3 times too large."}, "notes": ["The gradients are for atoms at rest. Vzz is the tensor's principal value of largest size. A coupling is the size of eQVzz/h, for the isotope's tabulated quadrupole moment Q (Stone, IAEA, INDC(NDS)-0833, 2021).", "We haven't compared a gradient at Fr with measurement, so the known error doesn't cover it.", "The gradients are those of the magnetic state, whose order, uneven filling of the orbitals or slight distortion can give a site a gradient or an asymmetry that the structure's symmetry forbids. Where it makes a site's atoms differ, the largest is given. An NQR line leaves out the hyperfine field of that order, which would split it.", "The values leave out spin–orbit coupling.", "The remaining notes are on the crystal's structure and ground state.", "Nearly all the compounds of Fr from which the hull is built are copies of like elements' compounds, so a missing competing phase is likelier than usual.", "Without a U, the gap in r²SCAN+rVV10 of a compound with moments on an open d shell can be several times too narrow.", "r²SCAN+rVV10 can choose the wrong magnetic order, or give one to a crystal that really has none."], "structure": {"cell": {"a": 7.283, "b": 14.018, "c": 6.312}, "sites": [["Fr", "8j", 0.1664, 0.348, 0], ["Co", "4a", 0, 0, 0.25], ["S", "8j", 0.1636, 0.0883, 0]], "relaxed_in": "r²SCAN+rVV10", "starting_structure": "a guess, made by putting other elements into another crystal's structure, with its cell estimated from like compounds, by learned potentials and a fit to DFT's volumes"}, "values": {"sites": {"Fr": {"Vzz_1e21_V_per_m2": -13.2, "asymmetry": 0.05}, "Co": {"Vzz_1e21_V_per_m2": -2.74, "asymmetry": 0.35, "Vzz_axis": "along c", "isotope": "59Co", "quadrupole_coupling_size_MHz": 27.8, "highest_NQR_line_MHz": 5.88}, "S": {"Vzz_1e21_V_per_m2": -3.95, "asymmetry": 0.2, "isotope": "33S", "quadrupole_coupling_size_MHz": 6.63, "highest_NQR_line_MHz": 3.33}}}, "ground_state": {"method": "r²SCAN+rVV10", "program": "dft", "energy_above_hull_meV_per_atom": 0, "magnetic_order": "antiferromagnetic"}, "notes_on_the_results": {"notes": ["By Löwdin's projections, Co's d orbitals hold 7.51 electrons, and dxy + dx²−y² − (dxz + dyz)/2 − dz² is −0.02, with z along the axis of Vzz. These counts move charge from anions to cations, so they compare only between sites with like neighbours, and to about 0.03 electron. A positive imbalance makes Vzz more positive, but uneven p orbitals, which aren't counted, often outweigh it."]}, "run_times": {"this_property": ["r²SCAN+rVV10 single point with electric field gradients (20 atoms, 64 k-points, spin-polarised): 58 s on 16 vCPUs (Intel Xeon).", "r²SCAN+rVV10 single point (20 atoms, 64 k-points, spin-polarised): 80 s on 16 vCPUs (Intel Xeon).", "Together these used 37 vCPU-minutes."]}}